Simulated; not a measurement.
{"series": "Core levels after adsorption of WCl6 on bare silicides and aluminides", "what_changes": "the compound", "about": "These values are gathered from the members' own records, and the series may have further members that aren't given here. A pair of members is compared in the methods that have both. The methods disagree on it if two put it in opposite orders, each by more than any stated margin, and it's otherwise too close to tell if one is within that margin. Signs are counted likewise. A percentage is null where the mean size is within the margin. Agreement between methods doesn't show that they're right.", "quantities": [{"quantity": "W 4f7/2 binding energy from the Fermi level, in eV", "methods_and_checks": ["Plane-wave PAW DFT in VASP 6.6.1, as the difference of total energies with and without a core hole, corrected on a surface for the hole's periodic images. Each functional takes the same structure, which r²SCAN+rVV10 in our DFT code relaxed, mostly from a learned potential's proposal. Each element's binding energies are tied to one measured line, so the functionals' agreement on their size shows little, and it's their changes between members that test them. The runs have a frozen core, and on our test molecules r²SCAN's 2p shifts of Al, Si, P and S were on average 6 to 7% larger than all-electron PySCF's, by up to 0.6 eV, and some metals' were off by as large a share or more. A small shift whose initial- and final-state parts nearly cancel can be off by a larger one. A member with unlike atoms of an element gives the sort that its note names. Unless the quantity names an element, that atom can be of another element from one member to the next, as the one that binds comes first. Outside metals each face has its own zero, its vacuum level, so a change of binding energy between faces includes that of their potentials, and spectra wouldn't show it as it stands. Members can differ in their site and coverage, and their own records have the known errors."], "members": [{"member": "bare NiAl(110)", "note": "4f7/2 of W in WCl6, bonded to 6 Cl, and to 2 Ni and 2 Al of the surface; its own record has a doubt; its sort is unchecked against measurements", "r²SCAN": 32.47, "RPBE": 32.57, "PBEsol": 32.6}, {"member": "bare RuAl(110)", "note": "4f7/2 of W in WCl6, bonded to 6 Cl; its sort is unchecked against measurements", "r²SCAN": 32.71, "RPBE": 32.62, "PBEsol": 32.61}], "agreement": {"margin": 0.1, "all methods": {"on_each_member's_sign": {"agree": 2, "disagree": 0}, "on_each_pair's_order": {"agree": 0, "disagree": 0, "too_close_to_tell": 1}}, "RPBE against r²SCAN": {"on_each_member's_sign": {"agree": 2, "disagree": 0}, "on_each_pair's_order": {"agree": 0, "disagree": 0, "too_close_to_tell": 1}, "mean_difference": 0.005, "mean_absolute_difference_as_percent_of_the_mean_size": 0.3, "mean_absolute_difference_in_changes_between_members_as_percent_of_their_mean_size": 79.2}, "PBEsol against r²SCAN": {"on_each_member's_sign": {"agree": 2, "disagree": 0}, "on_each_pair's_order": {"agree": 0, "disagree": 0, "too_close_to_tell": 1}, "mean_difference": 0.015, "mean_absolute_difference_as_percent_of_the_mean_size": 0.4, "mean_absolute_difference_in_changes_between_members_as_percent_of_their_mean_size": 95.8}}}, {"quantity": "shift from free WCl6's W bonded to 6 Cl, in eV", "methods_and_checks": ["Plane-wave PAW DFT in VASP 6.6.1, as the difference of total energies with and without a core hole, corrected on a surface for the hole's periodic images. Each functional takes the same structure, which r²SCAN+rVV10 in our DFT code relaxed, mostly from a learned potential's proposal. Each element's binding energies are tied to one measured line, so the functionals' agreement on their size shows little, and it's their changes between members that test them. The runs have a frozen core, and on our test molecules r²SCAN's 2p shifts of Al, Si, P and S were on average 6 to 7% larger than all-electron PySCF's, by up to 0.6 eV, and some metals' were off by as large a share or more. A small shift whose initial- and final-state parts nearly cancel can be off by a larger one. A member with unlike atoms of an element gives the sort that its note names. Unless the quantity names an element, that atom can be of another element from one member to the next, as the one that binds comes first. Outside metals each face has its own zero, its vacuum level, so a change of binding energy between faces includes that of their potentials, and spectra wouldn't show it as it stands. Members can differ in their site and coverage, and their own records have the known errors."], "members": [{"member": "bare NiAl(110)", "note": "4f7/2 of W in WCl6, bonded to 6 Cl, and to 2 Ni and 2 Al of the surface; counted from free WCl6's W bonded to 6 Cl; its own record has a doubt; its sort is unchecked against measurements", "r²SCAN": -5.88, "RPBE": -5.47, "PBEsol": -5.22}, {"member": "bare RuAl(110)", "note": "4f7/2 of W in WCl6, bonded to 6 Cl; counted from free WCl6's W bonded to 6 Cl; its sort is unchecked against measurements", "r²SCAN": -5.71, "RPBE": -5.44, "PBEsol": -5.21}], "agreement": {"margin": 0.1, "all methods": {"on_each_member's_sign": {"agree": 2, "disagree": 0}, "on_each_pair's_order": {"agree": 0, "disagree": 0, "too_close_to_tell": 1}}, "RPBE against r²SCAN": {"on_each_member's_sign": {"agree": 2, "disagree": 0}, "on_each_pair's_order": {"agree": 0, "disagree": 0, "too_close_to_tell": 1}, "mean_difference": 0.34, "mean_absolute_difference_as_percent_of_the_mean_size": 5.9, "mean_absolute_difference_in_changes_between_members_as_percent_of_their_mean_size": 82.4}, "PBEsol against r²SCAN": {"on_each_member's_sign": {"agree": 2, "disagree": 0}, "on_each_pair's_order": {"agree": 0, "disagree": 0, "too_close_to_tell": 1}, "mean_difference": 0.58, "mean_absolute_difference_as_percent_of_the_mean_size": 10.0, "mean_absolute_difference_in_changes_between_members_as_percent_of_their_mean_size": 94.1}}}, {"quantity": "Cl 2p3/2 binding energy from the Fermi level, in eV", "methods_and_checks": ["Plane-wave PAW DFT in VASP 6.6.1, as the difference of total energies with and without a core hole, corrected on a surface for the hole's periodic images. Each functional takes the same structure, which r²SCAN+rVV10 in our DFT code relaxed, mostly from a learned potential's proposal. Each element's binding energies are tied to one measured line, so the functionals' agreement on their size shows little, and it's their changes between members that test them. The runs have a frozen core, and on our test molecules r²SCAN's 2p shifts of Al, Si, P and S were on average 6 to 7% larger than all-electron PySCF's, by up to 0.6 eV, and some metals' were off by as large a share or more. A small shift whose initial- and final-state parts nearly cancel can be off by a larger one. A member with unlike atoms of an element gives the sort that its note names. Unless the quantity names an element, that atom can be of another element from one member to the next, as the one that binds comes first. Outside metals each face has its own zero, its vacuum level, so a change of binding energy between faces includes that of their potentials, and spectra wouldn't show it as it stands. Members can differ in their site and coverage, and their own records have the known errors."], "members": [{"member": "bare NiAl(110)", "note": "2p3/2 of Cl in WCl6, bonded to W, and to Ni of the surface; its own record has a doubt; its sort is unchecked against measurements", "r²SCAN": 198.79, "RPBE": 198.91, "PBEsol": 198.97}, {"member": "bare RuAl(110)", "note": "2p3/2 of Cl in WCl6, bonded to W, and to Al and 2 Ru of the surface; its sort is unchecked against measurements", "r²SCAN": 199.41, "RPBE": 199.44, "PBEsol": 199.51}], "agreement": {"margin": 0.1, "all methods": {"on_each_member's_sign": {"agree": 2, "disagree": 0}, "on_each_pair's_order": {"agree": 1, "disagree": 0}}, "RPBE against r²SCAN": {"on_each_member's_sign": {"agree": 2, "disagree": 0}, "on_each_pair's_order": {"agree": 1, "disagree": 0}, "mean_difference": 0.075, "mean_absolute_difference_as_percent_of_the_mean_size": 0.0, "mean_absolute_difference_in_changes_between_members_as_percent_of_their_mean_size": 14.5}, "PBEsol against r²SCAN": {"on_each_member's_sign": {"agree": 2, "disagree": 0}, "on_each_pair's_order": {"agree": 1, "disagree": 0}, "mean_difference": 0.14, "mean_absolute_difference_as_percent_of_the_mean_size": 0.1, "mean_absolute_difference_in_changes_between_members_as_percent_of_their_mean_size": 12.9}}}, {"quantity": "shift from free WCl6's Cl bonded to W, in eV", "methods_and_checks": ["Plane-wave PAW DFT in VASP 6.6.1, as the difference of total energies with and without a core hole, corrected on a surface for the hole's periodic images. Each functional takes the same structure, which r²SCAN+rVV10 in our DFT code relaxed, mostly from a learned potential's proposal. Each element's binding energies are tied to one measured line, so the functionals' agreement on their size shows little, and it's their changes between members that test them. The runs have a frozen core, and on our test molecules r²SCAN's 2p shifts of Al, Si, P and S were on average 6 to 7% larger than all-electron PySCF's, by up to 0.6 eV, and some metals' were off by as large a share or more. A small shift whose initial- and final-state parts nearly cancel can be off by a larger one. A member with unlike atoms of an element gives the sort that its note names. Unless the quantity names an element, that atom can be of another element from one member to the next, as the one that binds comes first. Outside metals each face has its own zero, its vacuum level, so a change of binding energy between faces includes that of their potentials, and spectra wouldn't show it as it stands. Members can differ in their site and coverage, and their own records have the known errors."], "members": [{"member": "bare NiAl(110)", "note": "2p3/2 of Cl in WCl6, bonded to W, and to Ni of the surface; counted from free WCl6's Cl bonded to W; its own record has a doubt; its sort is unchecked against measurements", "r²SCAN": -2.08, "RPBE": -2.06, "PBEsol": -1.9}, {"member": "bare RuAl(110)", "note": "2p3/2 of Cl in WCl6, bonded to W, and to Al and 2 Ru of the surface; counted from free WCl6's Cl bonded to W; its sort is unchecked against measurements", "r²SCAN": -1.53, "RPBE": -1.56, "PBEsol": -1.38}], "agreement": {"margin": 0.1, "all methods": {"on_each_member's_sign": {"agree": 2, "disagree": 0}, "on_each_pair's_order": {"agree": 1, "disagree": 0}}, "RPBE against r²SCAN": {"on_each_member's_sign": {"agree": 2, "disagree": 0}, "on_each_pair's_order": {"agree": 1, "disagree": 0}, "mean_difference": -0.005, "mean_absolute_difference_as_percent_of_the_mean_size": 1.4, "mean_absolute_difference_in_changes_between_members_as_percent_of_their_mean_size": 9.1}, "PBEsol against r²SCAN": {"on_each_member's_sign": {"agree": 2, "disagree": 0}, "on_each_pair's_order": {"agree": 1, "disagree": 0}, "mean_difference": 0.165, "mean_absolute_difference_as_percent_of_the_mean_size": 9.1, "mean_absolute_difference_in_changes_between_members_as_percent_of_their_mean_size": 5.5}}}, {"quantity": "shift from the substrate's own line, of a surface atom that the species has changed, in eV", "methods_and_checks": ["Plane-wave PAW DFT in VASP 6.6.1, as the difference of total energies with and without a core hole, corrected on a surface for the hole's periodic images. Each functional takes the same structure, which r²SCAN+rVV10 in our DFT code relaxed, mostly from a learned potential's proposal. Each element's binding energies are tied to one measured line, so the functionals' agreement on their size shows little, and it's their changes between members that test them. The runs have a frozen core, and on our test molecules r²SCAN's 2p shifts of Al, Si, P and S were on average 6 to 7% larger than all-electron PySCF's, by up to 0.6 eV, and some metals' were off by as large a share or more. A small shift whose initial- and final-state parts nearly cancel can be off by a larger one. A member with unlike atoms of an element gives the sort that its note names. Unless the quantity names an element, that atom can be of another element from one member to the next, as the one that binds comes first. Outside metals each face has its own zero, its vacuum level, so a change of binding energy between faces includes that of their potentials, and spectra wouldn't show it as it stands. Members can differ in their site and coverage, and their own records have the known errors."], "members": [{"member": "bare NiAl(110)", "note": "2p3/2 of surface Ni bonded to 6 Al and 4 Ni, and to Cl and W of the species; its own record has a doubt; its sort is unchecked against measurements", "r²SCAN": -0.14, "RPBE": -0.15, "PBEsol": -0.14}, {"member": "bare RuAl(110)", "note": "3d5/2 of surface Ru bonded to 6 Al and 4 Ru, and to Cl of the species; its sort is unchecked against measurements", "r²SCAN": -0.08, "RPBE": -0.08, "PBEsol": -0.06}], "agreement": {"margin": 0.1, "all methods": {"on_each_member's_sign": {"agree": 1, "disagree": 0, "too_close_to_tell": 1}, "on_each_pair's_order": {"agree": 0, "disagree": 0, "too_close_to_tell": 1}}, "RPBE against r²SCAN": {"on_each_member's_sign": {"agree": 1, "disagree": 0, "too_close_to_tell": 1}, "on_each_pair's_order": {"agree": 0, "disagree": 0, "too_close_to_tell": 1}, "mean_difference": -0.005, "mean_absolute_difference_as_percent_of_the_mean_size": 4.5, "mean_absolute_difference_in_changes_between_members_as_percent_of_their_mean_size": null}, "PBEsol against r²SCAN": {"on_each_member's_sign": {"agree": 1, "disagree": 0, "too_close_to_tell": 1}, "on_each_pair's_order": {"agree": 0, "disagree": 0, "too_close_to_tell": 1}, "mean_difference": 0.01, "mean_absolute_difference_as_percent_of_the_mean_size": 9.1, "mean_absolute_difference_in_changes_between_members_as_percent_of_their_mean_size": null}}}]}